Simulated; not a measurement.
{"property": "XPS core-level shifts at a defect", "host": "zinc-blende CdTe", "formula": "CdTe", "space_group": "F-43m", "defect": "Cl on a site of Te", "symbol": "Cl_Te(+1)", "charge": 1, "series": ["Core-level shifts of the host's atoms around a guest on a site of Te in zinc-blende CdTe"], "method": "Every value is calculated by DFT, and not measured, in the plane-wave PAW program VASP 6.6.1. The cell has 216 sites, on a lattice from r²SCAN in our DFT code, with one mean-value k-point, a cutoff of 320 eV and the PAW files Cd, Cl_GW and Te_GW. The start is the lowest state of this charge in an earlier search of many sites, shapes and spins, in r²SCAN and HSE06. Its relaxation is in the meta-GGA r²SCAN, as a closed shell. That state's bonds, charges and core levels are used to choose at most three atoms, within 5.5 Å of the defect. On that structure, r²SCAN, the screened hybrid HSE06 and the GGA PBEsol give each one's binding energy as the difference of two total energies (ΔSCF), without and with a whole core hole. Its electron leaves the cell, the valence electrons relax, and the atoms and the other core electrons are held. The hole has no spin, and there is no spin–orbit coupling. Such an energy holds a constant of the PAW file, so only its shift is given, from a reference in the same supercell. Our own code aligns each cell with the perfect one by its far atoms' core levels, and takes out the potential of a charged defect's images, as Kumagai and Oba's point charges (Phys. Rev. B 89, 195205) in the crystal's calculated static permittivity. Bader charges are from critic2, with the smooth valence density summed in the whole density's basins, so they can differ from all-electron ones. The warm-ups start from neutral atoms' density, which in a charged cell draws a harmless warning from VASP's mixer (BRMIX).", "definitions": "A positive shift is to a higher binding energy. It's that between two peaks of one sample, with one Fermi level, in the limit of few defects. A defect that moves the Fermi level also moves all the peaks together, which isn't counted. A charged defect's own potential is counted, with no screening by free carriers or by a nearby defect of the other sign. The initial-state part is from the Kohn–Sham core level in the ground state, and the screening part is the rest, which is negative where the electrons screen the hole better than at the reference. The final state is the one that an SCF with a closed shell reached, and there are no satellites, widths or intensities. Few atoms lie beside a dilute defect, so a shift doesn't show that its peak could be seen. A small v is a vacancy.", "lab_check": "This method missed its lab check, whose mark was a mean miss of 25%. On 36 shifts of a host's atom with one or two known bonds changed, r²SCAN's mean miss was 0.63 eV, or 56% of the measured shifts' mean size (59% in HSE06 and 52% in PBEsol). Of the 34 that were measured at 0.3 eV or more, it gave 33 the right sign and 1 almost no shift, but it gave the smaller shift of Si–H in silicon the wrong sign. All are lines of O, C, Si, Ge or As, so no metal's line was checked, and none was measured at a lone defect in a bulk crystal. They are of the same bond at a surface, at an interface or in a film, where its strain, screening and charge differ. Our shift was too large in 13 of the 14 where our defect was charged (mostly O–H), and too small in 15 of the 22 where it was neutral. On 6 shifts between two forms of a guest, mostly in heavily doped or implanted samples, r²SCAN's mean miss was 2.55 eV (89%), with every sign right. Most of that miss is from two shifts in SiO₂ between forms of opposite charge, which it made about 2.5 times too large.", "known_error": "In our tests in r²SCAN, a cell about twice as large moved 35 shifts at 16 charged defects by a mean 0.02 eV (1.5% of their mean size) and at most 0.08, and 12 shifts at 6 neutral ones by a mean 0.04 eV (6%) and at most 0.15, at a deep defect in silicon. A cutoff of 600 eV with harder PAW files for the light elements moved 20 shifts by a mean 0.01 eV (0.7%). Like atoms' core levels in the perfect cells differ by up to 0.04 eV, and mostly by under 0.01, so a shift of under 0.1 eV means little. Searching 61 defects again, with three times the random moves, found a lower state at 7 of their 183 stable charges (4%).", "notes": ["Cl's own line isn't given, as this defect is the reference for Cl's other forms in this crystal."], "lines": [{"line": "Cd 3d", "atom": "Cd5", "which": "the Cd whose bonds the defect changes most, or one of several such, which is on or near a site of its own, 3.0 Å from the nearest part of the defect", "neighbours_in_r²SCAN": "3 Te at 2.80 Å and 1 Cl at 2.95 Å", "Bader_charge_in_r²SCAN_e": 0.67, "against": "the line of Cd in the perfect crystal", "shift_eV": {"r²SCAN": 0.58, "HSE06": 0.61, "PBEsol": 0.52}, "agreement_between_methods": "The three methods agree on the sign. They span 0.09 eV, or 16% of their mean size.", "parts_in_r²SCAN_eV": {"initial_state": 0.47, "screening": 0.11}, "alignment_and_images_included_in_r²SCAN_eV": 0.16, "reference_sites_in_r²SCAN": [{"neighbours": "4 Te at 2.84 Å", "Bader_charge_e": 0.6}]}, {"line": "Te 3d", "atom": "Te15", "which": "of the Te at and around the defect, the one with the largest initial-state shift, which is on or near a site of its own, 4.6 Å from the nearest part of the defect", "neighbours_in_r²SCAN": "4 Cd at 2.80 to 2.87 Å", "Bader_charge_in_r²SCAN_e": -0.59, "against": "the line of Te in the perfect crystal", "shift_eV": {"r²SCAN": 0.31, "HSE06": 0.31, "PBEsol": 0.29}, "agreement_between_methods": "The three methods agree on the sign. They span 0.02 eV, or 7% of their mean size.", "parts_in_r²SCAN_eV": {"initial_state": 0.31, "screening": 0.0}, "alignment_and_images_included_in_r²SCAN_eV": 0.15, "reference_sites_in_r²SCAN": [{"neighbours": "4 Cd at 2.84 Å", "Bader_charge_e": -0.6}]}], "structure_in_r²SCAN": {"shape": "One Cl lies on a 4-fold site of Te, with 4 Cd at 2.91 to 2.95 Å.", "largest_force_eV_per_Å": 0.03, "triplet_above_the_closed_shell_at_this_structure_and_k_point_eV": 1.63, "nearest_and_most_shifted_atoms": {"columns": "atom, x, y and z (Å from the defect's middle), Bader charge (e), and initial-state shift (eV; Cd 3d and Te 3d) from its own site in the perfect crystal, or for one of the defect's own atoms from its reference", "rows": ["Cl1 0.000 0.000 0.000 -0.70 –", "Cd2 1.685 -1.682 1.679 +0.67 +0.46", "Cd3 -1.695 1.699 1.690 +0.67 +0.47", "Cd4 -1.699 -1.693 -1.705 +0.67 +0.47", "Cd5 1.699 1.706 -1.710 +0.67 +0.47", "Te6 -0.027 -3.254 3.251 -0.59 +0.30", "Te7 3.257 0.030 3.252 -0.59 +0.30", "Te8 3.257 -3.253 -0.034 -0.59 +0.30", "Te9 -3.261 -0.023 3.253 -0.59 +0.30", "Te10 -3.261 -3.256 0.020 -0.59 +0.30", "Te11 0.027 3.265 3.254 -0.59 +0.30", "Te12 -3.259 3.263 -0.033 -0.59 +0.30", "Te13 3.258 3.265 0.020 -0.59 +0.31", "Te14 0.026 -3.254 -3.269 -0.59 +0.31", "Te15 3.259 -0.023 -3.270 -0.59 +0.31", "Te16 -3.261 0.032 -3.268 -0.59 +0.30"]}, "primitive_cell_Å": ["3.2787 -3.2787 0.0000", "-3.2787 0.0000 -3.2787", "3.2787 3.2787 0.0000"], "supercell_matrix": [[-3, -6, -3], [-3, 0, 3], [-3, 0, -3]], "nearest_image_Å": 19.7}, "run_times": ["r²SCAN relaxation in VASP, with core levels and a triplet's single point (216 atoms): 2,216 s on 16 vCPUs (AMD EPYC).", "r²SCAN relaxation of the perfect cell in VASP, with core levels (216 atoms): 1,719 s on 16 vCPUs (AMD EPYC).", "r²SCAN single point in VASP, and its Bader charges in critic2, 2 runs (216 atoms): 1,283 to 2,111 s each on 16 vCPUs (AMD EPYC).", "r²SCAN single points without a core hole and with each, in VASP, from a semilocal warm-up, 3 runs (216 atoms): 1,744 to 7,336 s each on 16 vCPUs (AMD EPYC, Intel Xeon).", "HSE06 single point without a core hole, in VASP, from a semilocal warm-up, 2 runs (216 atoms): 5,432 to 8,183 s each on 16 vCPUs (AMD EPYC, Intel Xeon).", "HSE06 single point with a core hole, in VASP, from a semilocal warm-up, 4 runs (216 atoms): 4,794 to 9,135 s each on 16 vCPUs (AMD EPYC).", "PBEsol single points without a core hole and with each, in VASP, from a semilocal warm-up, 3 runs (216 atoms): 1,318 to 2,084 s each on 16 vCPUs (AMD EPYC, Intel Xeon).", "PBEsol single point without a core hole, in VASP, from a semilocal warm-up (216 atoms): 646 s on 16 vCPUs (Intel Xeon)."]}